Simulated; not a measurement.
{"formula": "Nb2OF8", "space_group": "P2/c", "property": "point defect", "of": {"defect": "interstitial H"}, "method": {"name": "HSE06 supercell at one k-point, with the atoms held where r²SCAN+rVV10 left them after a search in PBEsol, and corrected for its size", "program": "VASP 6.6.1, with our DFT code for the band gap and the permittivities, and pydefect 0.10.1 for the correction"}, "notes": ["Charges from +1 to −1 were calculated, in a supercell of 88 atoms whose images lie 9.9 Å apart. There, at one mean-value k-point, away from Γ, VASP relaxed twelve defect structures with PBEsol, and then, with r²SCAN+rVV10, the best at each charge that the defect held. A relaxation stops, often at its first step in the second functional, once it is predicted to gain under 4 meV more in the first or 8 meV in the second, and that gain is counted. One that runs out of steps may have up to 50 meV left. The size correction (after Kumagai and Oba) uses a static permittivity of 5.1 to 8.0 by axis.", "Only its likeliest places were calculated, so a lower one may have been missed. Only the nearest neighbours are listed, so longer bonds may be left out.", "The remaining notes are on the crystal's structure and ground state.", "In a wide-gap oxide of Ti, V, Nb, Ta, Mo or W, the gap in r²SCAN+rVV10 is typically 0 to 15% below the measured edge of absorption, by our tests."], "caution": "Some of these results are doubtful; see the notes after them.", "values": {"host_band_gap_eV": 6.38, "stable_charges": [1, 0, -1], "transition_levels": [{"charges": "+1/0", "above_valence_band_eV": 5.03, "below_conduction_band_eV": 1.35}, {"charges": "0/-1", "above_valence_band_eV": 5.79, "below_conduction_band_eV": 0.59}]}, "structure": {"cell": {"a": 8.514, "b": 4.965, "c": 15.336, "beta": 105.94}, "sites": [["Nb", "4g", 0.036, 0.0937, 0.1538], ["Nb", "4g", 0.422, 0.2376, 0.6197], ["O", "4g", 0.2048, 0.06, 0.6277], ["F", "2e", 0, 0.8149, 0.25], ["F", "2f", 0.5, 0.9249, 0.25], ["F", "4g", 0.0197, 0.4261, 0.0987], ["F", "4g", 0.1374, 0.069, 0.9286], ["F", "4g", 0.1485, 0.2335, 0.2775], ["F", "4g", 0.3273, 0.3804, 0.5074], ["F", "4g", 0.3518, 0.5175, 0.682], ["F", "4g", 0.3656, 0.3508, 0.8595], ["F", "4g", 0.4642, 0.105, 0.081]], "relaxed_in": "r²SCAN+rVV10", "starting_structure": "a calculated one from the Materials Project"}, "ground_state": {"method": "r²SCAN+rVV10", "program": "our DFT code", "energy_above_hull_meV_per_atom": 42, "magnetic_order": "none"}, "notes_on_the_results": {"notes": ["VASP then ran HSE06 on three of the defect's structures and on the perfect cell, with the atoms held. Those are the states that were stable in r²SCAN or might become so, and the hybrid hasn't tested any other charge. The valence-band top is the perfect cell's highest level, moved by r²SCAN's step from its k-point to the true top, and the gap of 6.4 eV is HSE06's by our DFT code.", "As the Fermi level rises through the gap, the defect's charge goes from +1 to 0, then −1. (+1/0) lies 5.03 eV above the valence-band top and 1.35 eV below the conduction-band bottom. (0/−1) lies 5.79 eV above the valence-band top and 0.59 eV below the conduction-band bottom.", "Counting from the valence-band top, the study from r²SCAN+rVV10's energies, in the same gap, has (+1/0) at 4.20 eV; (0/−1) unsettled at 6.33 eV. That study's energy at a charge of 0 isn't plain r²SCAN's, whose self-interaction tends to spread a carrier. The trapped electron's energy is taken from its orbital, as calculated in the same structure without that carrier.", "At a charge of +1, it has 2 F at 1.14 to 1.18 Å. At a charge of 0, with one unpaired electron and 82% of the atoms' spin on one Nb, it has 1 F at 0.99 Å. At a charge of −1, it has 2 Nb at 1.91 Å, 2 F at 2.20 Å and 2 O at 2.28 Å.", "With self-interaction taken out, the study in r²SCAN traps an electron 2.18 eV from the conduction-band bottom, at a charge of 0. Methods can differ by half an eV or more on such a carrier, even on one structure.", "In the study in r²SCAN, the last electron at a charge of −1 is bound hardly more deeply, if at all, than one that traps itself in the perfect crystal, which gains 0.87 eV with its self-interaction avoided. So it may belong or pass to the host, and that charge may not be stable. In such a compound of Nb, HSE06's gap may be too wide as well as too narrow, and the levels' depths err with it.", "The remaining notes are on the crystal's structure and ground state.", "The crystal's relaxation moved far from the starting structure."], "on_the_method": {"known_error": "This sort of defect wasn't checked systematically, but donors' levels deeper than 0.1 eV were 0.3 eV from measured ones on average, and anion vacancies' 0.5 eV."}}, "run_times": {"this_property": ["Our DFT code, r²SCAN single point (44 atoms, 18 k-points): 27 s on 4 vCPUs (Intel Xeon 6975P-C).", "Our DFT code, r²SCAN single point (44 atoms, 64 k-points): 20 s on 16 vCPUs (AMD EPYC).", "Our DFT code, r²SCAN single point with band energies, 4 runs (44 atoms): from 12 s (18 k-points, bands at 11 k-points) to 29 s (18 k-points, bands at 60 k-points) on 16 vCPUs, summing to 83 s.", "Our DFT code, HSE06 single point with band energies (44 atoms, 8 k-points, bands at 2 k-points): 2.2 min on 16 vCPUs (AMD EPYC).", "Our DFT code, r²SCAN DFPT Γ-point phonons, permittivity and Born charges with their ground state (44 atoms, 18 k-points, further k-points of its own for the field's response): 3.5 min on 16 vCPUs (Intel Xeon).", "pydefect, finite-size charge corrections, 20 runs: 2 to 3 s each on 4 vCPUs, summing to 50 s.", "Its runs, timed or not, include those on the perfect crystal, and the semilocal search for the defect's structures."]}}